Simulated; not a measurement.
{"formula": "TaVCo2Sn2", "space_group": "Pm", "property": "orbital make-up of the electronic states", "method": {"name": "r²SCAN, with Löwdin's projections of the states", "program": "our DFT code", "known_error": "In our tests on 61 crystals, our DFT code and VASP agreed within 0.05 eV on a centre and 1 point on a share nine times in ten, but another choice of orbitals often changes a share by 10 to 60% of itself, and typically moves a centre by 0.1 eV, or by 0.3 for an early metal's d and 0.7 for a metal's p."}, "notes": ["Our DFT code projects the states on free atoms' orbitals, made orthogonal by Löwdin's method, and our own script averages over energy, so counts and shares are approximate.", "A shell's centre is the mean energy of the middle 80% of its filled states, over all its element's atoms, and its marks are the means around their 10% and 90% points. Its count includes its share of the bonds, so a formally empty shell has one too.", "Energies are from the valence-band top, and states are counted down to −12 eV, or −17 for Ta 5d, V 3d, Sn 5s and Sn 5p. A shell may have gaps between its marks, so its centre is a mean and needn't be a level. Weight in a distant band can pull a mark far out, and the centre too.", "The shares of the highest filled and the lowest empty state are means over any states that are degenerate with them. Those within 0.3 eV can differ, since a flatter band nearby can outweigh that state.", "The rest of the states lies in shells that aren't named, such as most elements' outer s, or in no orbital, as between the atoms. Most metals' empty p shells aren't projected on, so their neighbours' counts and shares take in part of that weight.", "These states are calculated without spin–orbit coupling, which would split Sn 5p and Ta 5d.", "The remaining notes are on the crystal's structure and ground state.", "r²SCAN puts the magnetic metals Cr, Fe and Co too low in energy beside many of their compounds, so one that has been made can seem unstable, most of all where that element is among its competing phases.", "In an intermetallic compound, boride, carbide or silicide of a transition metal, the gap in r²SCAN can be too wide as well as too narrow."], "values": {"filled_shells": {"Ta 5d": {"electrons_per_atom": 4.0, "centre_eV": -2.02, "lower_mark_eV": -5.2, "upper_mark_eV": -0.4}, "V 3d": {"electrons_per_atom": 3.9, "centre_eV": -1.26, "lower_mark_eV": -3.3, "upper_mark_eV": -0.3}, "Co 3d": {"electrons_per_atom": 8.0, "centre_eV": -1.54, "lower_mark_eV": -2.9, "upper_mark_eV": -0.5}, "Sn 5s": {"electrons_per_atom": 1.4, "centre_eV": -7.73, "lower_mark_eV": -9.1, "upper_mark_eV": -4.2}, "Sn 5p": {"electrons_per_atom": 3.1, "centre_eV": -2.76, "lower_mark_eV": -4.9, "upper_mark_eV": -0.5}}, "shares_within_0.3_eV_of_the_valence_band_top_percent": {"Co 3d": 46, "V 3d": 22, "Sn 5p": 15, "Ta 5d": 12, "the rest": 5}, "shares_within_0.3_eV_of_the_conduction_band_bottom_percent": {"V 3d": 57, "Co 3d": 28, "Ta 5d": 7, "Sn 5p": 6, "the rest": 1}, "shares_of_the_highest_filled_state_percent": {"Co 3d": 55, "V 3d": 18, "Ta 5d": 12, "Sn 5p": 10, "the rest": 5}, "shares_of_the_lowest_empty_state_percent": {"V 3d": 85, "Ta 5d": 12, "Co 3d": 1, "the rest": 1}}, "structure": {"cell": {"a": 8.264, "b": 4.138, "c": 12.399, "beta": 109.48}, "sites": [["Ta", "1a", 0, 0, 0], ["Ta", "1a", 0.2499, 0, 0.4986], ["Ta", "1a", 0.5015, 0, 0.0013], ["Ta", "1b", 0.1244, 0.5, 0.7484], ["V", "1a", 0.7506, 0, 0.5003], ["V", "1b", 0.3761, 0.5, 0.2515], ["V", "1b", 0.6264, 0.5, 0.7505], ["V", "1b", 0.8757, 0.5, 0.25], ["Co", "1a", 0.0584, 0, 0.6222], ["Co", "1a", 0.3155, 0, 0.1282], ["Co", "1a", 0.565, 0, 0.6241], ["Co", "1a", 0.8138, 0, 0.1286], ["Co", "1b", 0.1881, 0.5, 0.3726], ["Co", "1b", 0.4403, 0.5, 0.8738], ["Co", "1b", 0.6861, 0.5, 0.3746], ["Co", "1b", 0.9342, 0.5, 0.8737], ["Sn", "1a", 0.1256, 0, 0.2498], ["Sn", "1a", 0.3798, 0, 0.7487], ["Sn", "1a", 0.6273, 0, 0.2542], ["Sn", "1a", 0.8697, 0, 0.7475], ["Sn", "1b", 0.2518, 0.5, 0.0027], ["Sn", "1b", 0.5053, 0.5, 0.5003], ["Sn", "1b", 0.7513, 0.5, 0.002], ["Sn", "1b", 0.9936, 0.5, 0.4955]], "relaxed_in": "r²SCAN", "starting_structure": "a calculated one from the Open Quantum Materials Database"}, "ground_state": {"method": "r²SCAN", "program": "our DFT code", "energy_above_hull_meV_per_atom": 15, "magnetic_order": "none"}, "run_times": {"this_property": ["Our DFT code, r²SCAN single point with density of states (24 atoms, 72 k-points, 490-point k-mesh for the density of states): 4.0 min on 16 vCPUs (AMD EPYC)."]}}